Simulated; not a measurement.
{"formula": "Ca2Ti3O8", "space_group": "C2/m", "property": "point defect", "of": {"defect": "Ti on Ca's site"}, "method": {"name": "HSE06 supercell at one k-point, with the atoms held where r²SCAN left them after a search in PBEsol, and corrected for its size", "program": "VASP 6.6.1, with our DFT code for the band gap and the permittivities, and pydefect 0.10.1 for the correction", "known_error": "This sort of defect wasn't checked systematically, but donors' levels deeper than 0.1 eV were 0.3 eV from measured ones on average, and anion vacancies' 0.5 eV."}, "notes": ["Charges from +3 to 0 were calculated, in a supercell of 78 atoms whose images lie 10.1 Å apart. There, at one mean-value k-point, away from Γ, VASP relaxed twelve defect structures with PBEsol, and then, with r²SCAN, the best at each charge that the defect held. A relaxation stops, often at its first step in the second functional, once it is predicted to gain under 4 meV more in the first or 8 meV in the second, and that gain is counted. One that runs out of steps may have up to 50 meV left. The size correction (after Kumagai and Oba) uses a static permittivity of 11 to 65 by axis.", "Where Ti has a partly filled d or f shell, its levels are less sure, since its structures and spins come from semilocal functionals, and a hybrid too can misplace such a shell.", "Each charge's spin was chosen at a k-point that splits degenerate levels, and in PBEsol unless another came close there, so a higher one may be the true one. Only the nearest neighbours are listed, so longer bonds may be left out.", "The remaining notes are on the crystal's structure and ground state.", "In a wide-gap oxide of Ti, V, Nb, Ta, Mo or W, the gap in r²SCAN is typically 0 to 15% below the measured edge of absorption, by our tests."], "caution": "Some of these results are doubtful; see the notes after them.", "values": {"host_band_gap_eV": 4.42, "stable_charges": [3, 2, 1, 0], "further_charges_may_be_stable": true, "transition_levels": [{"charges": "+3/+2", "above_valence_band_eV": 0.88, "below_conduction_band_eV": 3.53}, {"charges": "+2/+1", "above_valence_band_eV": 3.77, "below_conduction_band_eV": 0.65}, {"charges": "+1/0", "above_valence_band_eV": null, "below_conduction_band_eV": null}]}, "structure": {"cell": {"a": 11.134, "b": 6.07, "c": 5.05, "beta": 110.51}, "sites": [["Ca", "4i", 0.2747, 0, 0.8382], ["Ti", "2a", 0, 0, 0], ["Ti", "4h", 0, 0.2662, 0.5], ["O", "4i", 0.0994, 0, 0.4054], ["O", "4i", 0.3965, 0, 0.548], ["O", "8j", 0.1037, 0.2201, 0.8933]], "relaxed_in": "r²SCAN", "starting_structure": "a calculated one from the Materials Project"}, "ground_state": {"method": "r²SCAN", "program": "our DFT code", "energy_above_hull_meV_per_atom": 9, "magnetic_order": "none"}, "notes_on_the_results": {"notes": ["VASP then ran HSE06 on three of the defect's structures and on the perfect cell, with the atoms held. Those are the states that were stable in r²SCAN or might become so, with any other spin that lay lowest in PBEsol but that neither of the two could hold, and the hybrid hasn't tested any other charge. The valence-band top is the perfect cell's highest level, moved by r²SCAN's step from its k-point to the true top, and the gap of 4.4 eV is HSE06's by our DFT code.", "As the Fermi level rises through the gap, the defect's charge goes from +3 to +2, then +1, then 0. (+3/+2) lies 0.88 eV above the valence-band top and 3.53 eV below the conduction-band bottom. (+2/+1) lies 3.77 eV above the valence-band top and 0.65 eV below the conduction-band bottom. (+1/0) isn't settled: at a charge of 0, a further electron may well be held like the one before it, but this method can't show by how much. It isn't known whether the defect can turn negative.", "Counting from the valence-band top, the study from r²SCAN's energies, in the same gap, has (+3/+2) at 0.83 eV; (+2/+1) at 3.62 eV; (+1/0) not settled. That study's energy at a charge of +1 isn't plain r²SCAN's, whose self-interaction tends to spread a carrier. The trapped electron's energy is taken from its orbital, as calculated in the same structure without that carrier.", "At a charge of +2, it has 6 O at 1.87 to 2.41 Å, where Ca had 6 O at 2.30 to 2.42 Å. At a charge of +1, with one unpaired electron and 84% of the atoms' spin on two Ti, it has 6 O at 1.88 to 2.43 Å, where Ca had 6 O at 2.30 to 2.42 Å. At a charge of +3, with one unpaired electron and 85% of the atoms' spin on two O, it has 5 O at 1.85 to 2.20 Å, where Ca had 6 O at 2.30 to 2.42 Å (of which 1 O is now 2.64 Å away), and lies 0.3 Å off the site.", "With self-interaction taken out, the study in r²SCAN traps an electron 0.80 eV from the conduction-band bottom, at a charge of +1. Methods can differ by half an eV or more on such a carrier, even on one structure.", "In the study in r²SCAN, the last hole at a charge of +3 is bound hardly more deeply, if at all, than one that traps itself in the perfect crystal, which gains 0.71 eV with its self-interaction avoided. So it may belong or pass to the host, and that charge may not be stable. In such a compound of Ti, HSE06's gap may be too wide as well as too narrow, and the levels' depths err with it."]}, "run_times": {"this_property": ["Our DFT code, r²SCAN single point (13 atoms, 60 k-points): 7 s on 4 vCPUs (Intel Xeon 6975P-C).", "Our DFT code, HSE06 single point with band energies (13 atoms, 32 k-points, bands at 7 k-points): 51 s on 16 vCPUs (AMD EPYC).", "Our DFT code, r²SCAN single point with band energies (13 atoms, 135 k-points, bands at 4 k-points): 11 s on 4 vCPUs (AMD EPYC).", "Our DFT code, r²SCAN DFPT Γ-point phonons, permittivity and Born charges with their ground state (13 atoms, 60 k-points, further k-points of its own for the field's response): 38 s on 4 vCPUs (AMD EPYC 9R45).", "pydefect, finite-size charge corrections, 20 runs: 2 to 8 s each on 4 vCPUs, summing to 68 s.", "Its runs, timed or not, include those on the perfect crystal, and the semilocal search for the defect's structures."]}}